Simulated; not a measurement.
{"formula": "YCu2Zn3", "space_group": "P6/mmm", "property": "optical response and colour of a metal", "method": {"name": "r²SCAN", "program": "dft", "known_error": "In our tests on 21 metals, its reflectance near 633 nm missed the measured one by 4 percentage points in the median, but by 19 to 28 in copper, TiN and AuAl₂, and in an earlier test by 38 in VN."}, "notes": ["The spectrum is that of independent particles, without local fields or spin–orbit coupling. The free electrons' damping isn't calculated, but taken as 0.1 eV. The transitions between bands are smeared by 0.1 eV, and their lifetimes, which would smooth peaks and dips, are left out.", "A reflectance is a flat surface's at normal incidence, and the colour is that of its mirror reflection in daylight. They and ε are means over polarisations. The film is free-standing and has that mean ε, and the sunlight is AM1.5G. The sphere is far smaller than the wavelength, and a value for a range is a mean over photon energy. The dip is the lowest clear local minimum from 390 to 750 nm, and its place is only rough.", "r²SCAN puts the filled d bands of Cu too high, so any transitions from them begin too low, in a true metal by some tenths of an eV.", "The lowest plasmon is taken as the first energy at which ε₁ rises through zero with an ε₂ under 2, or under 5 if that zero is sharp. The strongest peak of energy loss can lie far higher. Over 8 eV ε₁ often grazes zero, so the plasmon can be many eV wide, and another zero could have counted. Its energy hasn't been tested against measurement."], "structure": {"cell": {"a": 5.118, "c": 4.136}, "sites": [["Y", "1a", 0, 0, 0], ["Cu", "2c", "1/3", "2/3", 0], ["Zn", "3g", 0.5, 0, 0.5]], "relaxed_in": "r²SCAN", "starting_structure": "a calculated one from the Alexandria database"}, "values": {"unscreened_plasma_energy_of_free_electrons_eV": 5.69, "least_unscreened_plasma_energy_over_polarisations_eV": 5.31, "polarisation_of_plasmon_and_onset": "along c", "lowest_plasmon_eV": 12.6, "interband_onset_eV": null, "reflectance_percent": {"450 nm": 34, "550 nm": 55, "633 nm": 71, "650 nm": 72}, "permittivity_at_633_nm": {"ε1": -10, "ε2": 8.0}, "dip_in_reflectance": {"wavelength_nm": 430, "reflectance_percent": 32}, "interband_ε2": {"0.5 eV": 123, "0.75 eV": 47, "1 eV": 22, "1.25 eV": 18, "1.5 eV": 13, "2 eV": 7.3, "3 eV": 8.8, "5 eV": 7.8}, "plasmonic_quality_−ε1/ε2_at_633_nm": 1.3, "colour_CIELAB": {"L*": 80, "a*": 5, "b*": 24, "C*": 24}, "sunlight_absorbed_by_an_opaque_piece_percent": 31, "daylight_through_a_10_nm_film_percent": 48, "width_of_hyperbolic_range_eV": 0.0, "absorption_of_a_small_sphere_in_water_um2_per_um3": {"400 to 700 nm": 27, "700 to 1350 nm": 4.0}, "mean_interband_ε2_from_800_to_2500_nm": 36}, "ground_state": {"method": "r²SCAN", "program": "dft", "energy_above_hull_meV_per_atom": 0, "magnetic_order": "none"}, "notes_on_the_results": {"notes": ["The free electrons' plasma energy is 5.69 eV (5.3 across c and 6.4 along c). The plasmon is given for light polarised along c, where the crystal conducts best. That polarisation's ε₁ first rises through zero at 2.78 eV, but with an ε₂ of 5.3 that is too damped to count as a plasmon. The lowest zero that is sharp, or has little loss, is the plasmon at 12.60 eV.", "Up to 8 eV, the mean ε₂ of the transitions between bands has a local peak of 12 at 4.0 eV. For light polarised along c, the ε₂ of the transitions between bands is already over 1 at 0.3 eV, the lowest energy that is looked at, so no onset is given. A clear window, in which it stays under 1 just above the plasmon, is looked for only where the plasmon lies under 5 eV.", "At 633 nm, by axis, ε is −8.8 + 8.4i across c and −13 + 7.3i along c. Depending on the polarisation, it reflects 67% across c and 78% along c, a contrast of 11 points.", "Between 0.5 and 5 eV, a small sphere of it in water absorbs with its most prominent peak at 2.34 eV, where its cross-section for each volume is 38 μm² per μm³ and ε is −3.8 + 5.7i for the polarisation that absorbs most. By 5 eV that cross-section has risen further, to 70. The sphere's plasmon needs ε₁ near −3.5 and a small ε₂.", "From 3.70 eV to 4.26 eV, ε₁ is negative for one polarisation and positive for another, and that is the widest of several such stretches. But to count as hyperbolic it has to be larger in size than ε₂ in both, and no such range is 0.05 eV wide. Within that stretch it comes nearest at 4.00 eV, where ε is −2.2 + 13i across c and 1.9 + 11i along c."]}, "run_times": {"this_property": ["r²SCAN single point with independent-particle optics (6 atoms, 891 k-points, 78 bands, k·p interpolation between the k-points): 47 s on 4 vCPUs (AMD EPYC)."]}}